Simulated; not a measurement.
{"formula": "La5RuSn2", "space_group": "Pbam", "property": "surface energy and work function", "of": {"face": "(1 1 0)", "terminations": ["Sn, with half a plane of La at 0.60 Å and Sn at 1.20 Å beneath it as cut", "half a plane of La, with La at 1.25 Å beneath it as cut"]}, "method": {"name": "r²SCAN on a slab", "program": "dft", "known_error": "In our r²SCAN tests, work functions were 0.2 eV too low on average and up to 0.7 (37 faces of 16 crystals), and five elements' mean surface energies within 21% of measurement; compounds' are untested."}, "notes": ["The surface stress is rough: in our test on one face of a metal, it went from 0.8 to 1.9 N/m with the mesh and the thickness.", "The cut isn't flat, but goes round some atoms.", "The cut breaks 15.0 La–Sn (3.31 to 3.54 Å) and 10.9 La–La (3.63 to 4.00 Å) bonds per nm², for the two new faces together.", "The slab's two sides differ, so its energy and stress are their means, and any pair of numbers is in the order of the terminations.", "The slab is bare and stoichiometric. A learned potential (PET-OMat) chose its cut and starting positions, from which r²SCAN relaxed it, with its middle held. A reconstruction may have been missed, and no other thickness was tried.", "The values leave out spin–orbit coupling."], "values": {"mean_surface_energy_J_per_m2": 0.91, "work_function_eV": [3.28, 2.53], "mean_tensile_surface_stress_averaged_over_directions_N_per_m": 1.0, "outer_atoms_move_out_from_slab_middle_A": [{"Sn": -0.44}, {"La": -0.24}]}, "structure": {"cell": {"a": 8.375, "b": 12.643, "c": 4.826}, "sites": [["La", "2a", 0, 0, 0], ["La", "4g", 0.1253, 0.3042, 0], ["La", "4h", 0.1921, 0.5664, 0.5], ["Ru", "2c", 0, 0.5, 0], ["Sn", "4h", 0.0845, 0.8294, 0.5]], "relaxed_in": "r²SCAN", "starting_structure": "a calculated one from the Alexandria database", "slab": {"atoms": 32, "thickness_A": 14.0, "surface_cell": {"a": 4.83, "b": 15.17, "gamma": 90.0}}}, "ground_state": {"method": "r²SCAN", "program": "dft", "energy_above_hull_meV_per_atom": 0, "magnetic_order": "none"}, "notes_on_the_results": {"notes": ["Another cut of this face gives 0.9 J/m², as the mean of its two sides.", "Another cut of this face gives 0.96 J/m²."]}, "run_times": {"this_property": ["The learned potential PET-OMat, first guess at the structure, which DFT may not use (16 atoms): 11 s on 4 vCPUs (AMD EPYC).", "The learned potential PET-OMat, screening and relaxations of candidate slabs, 3 runs (at most 112 atoms): from 33 s (1 face) to 4.3 min (14 faces) on 16 vCPUs (Intel Xeon), summing to 6.3 min.", "r²SCAN relaxation in a fixed cell, 5 runs (cell with vacuum): from 75 s (16 atoms, 40 k-points, 5 steps) to 5.0 min (64 atoms, 12 k-points, 10 steps) on 16 vCPUs, summing to 18 min.", "r²SCAN single point, 9 runs: from 74 s (16 atoms, 84 k-points, cell with vacuum) to 6.6 min (64 atoms, 24 k-points, cell with vacuum) on 16 vCPUs (Intel Xeon), summing to 30 min.", "Together these used 14 vCPU-hours.", "These runs were for 5 cuts of its faces together."]}}